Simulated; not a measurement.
{"formula": "La4MgRu", "space_group": "F-43m", "property": "electric field gradients and quadrupole couplings", "method": {"name": "r²SCAN", "program": "dft", "known_error": "In our tests on 74 crystals, 83 quadrupole couplings of various elements lay typically 10% from the measured ones, and within 25% four times in five, though small ones can be far off."}, "notes": ["The gradients are for atoms at rest. Vzz is the tensor's principal value of largest size. A coupling is the size of eQVzz/h, for the isotope's tabulated quadrupole moment Q (Stone, IAEA, INDC(NDS)-0833, 2021). A site's number counts its element's sites in the structure's order."], "caution": "Some of these results are doubtful; see the notes after them.", "structure": {"cell": {"a": 14.325}, "sites": [["La", "16e", 0.0939, 0.0939, 0.0939], ["La", "24f", 0.3095, 0, 0], ["La", "24g", 0.5634, 0.25, 0.25], ["Mg", "16e", 0.3275, 0.3275, 0.3275], ["Ru", "16e", 0.8858, 0.8858, 0.8858]], "relaxed_in": "r²SCAN", "starting_structure": "a calculated one from the Materials Project"}, "values": {"sites": {"La1": {"Vzz_1e21_V_per_m2": -7.65, "asymmetry": 0.0, "Vzz_axis": "along ⟨111⟩", "isotope": "139La", "quadrupole_coupling_size_MHz": 38.1, "highest_NQR_line_MHz": 8.17}, "La2": {"Vzz_1e21_V_per_m2": -1.25, "asymmetry": 0.71, "Vzz_axis": "along ⟨110⟩ (towards a neighbouring Mg)", "isotope": "139La", "quadrupole_coupling_size_MHz": 6.22, "highest_NQR_line_MHz": 1.26}, "La3": {"Vzz_1e21_V_per_m2": 6.26, "asymmetry": 0.95, "Vzz_axis": "along ⟨110⟩", "isotope": "139La", "quadrupole_coupling_size_MHz": 31.2, "highest_NQR_line_MHz": 6.02}, "Mg": {"Vzz_1e21_V_per_m2": -0.27, "asymmetry": 0.0, "isotope": "25Mg", "quadrupole_coupling_size_MHz": 1.31, "highest_NQR_line_MHz": 0.393}, "Ru": {"Vzz_1e21_V_per_m2": 6.6, "asymmetry": 0.0, "isotope": "101Ru", "quadrupole_coupling_size_MHz": 73.4, "highest_NQR_line_MHz": 22.0}}}, "ground_state": {"method": "r²SCAN", "program": "dft", "energy_above_hull_meV_per_atom": 0, "magnetic_order": "none"}, "notes_on_the_results": {"notes": ["At Mg and Ru, a coarser mesh of k-points may change the gradient by up to a quarter, or by 0.04 × 10²¹ V/m² where it is small.", "Where the asymmetry is near 1, Vzz's sign and axis say little."]}, "run_times": {"this_property": ["r²SCAN single point with electric field gradients, 2 runs (24 atoms): 15 s (5×5×5 k-mesh) and 26 s (7×7×7 k-mesh) on 16 vCPUs (AMD EPYC)."]}}